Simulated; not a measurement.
{"material": "amorphous SiO₂/largely crystalline HfO₂ with an oxide layer of 75% Dy and 25% Sc", "family": "dipole layers between amorphous silica and largely crystalline hafnia", "design": {"dopant": "Sc", "codopant": "Dy", "share": 75}, "added_cations_1e14_per_cm2": {"Dy": 5.44, "Sc": 1.81}, "method": "Learned potentials made this structure. NEP89 quenched the two films, and PET-MAD relaxed them, and then, with every mass set to 25 u, melted the middle of the stack at 5000 K, held it at 3200 K for 4.5 ps, cooled it to 1400 K in 9 ps and then to 100 K, and relaxed it. r²SCAN in our DFT code at 500 eV (PAW, Γ point, dipole correction) then relaxed it for up to 12 steps, towards 0.12 eV/Å. Atoms tagged 0 stayed where the potentials put them, and those tagged 2 moved as one body. The undoped stacks' and crystalline oxides' values were calculated beforehand in our DFT code, with the same PAW files. A threshold shift is the vacuum step of a blank, which is the same stack with a layer of HfO₂, less this stack's. The learned potential is poor for open 4f shells, so it melted Y in place of Dy, and only the DFT relaxation tells the two apart. There Dy is trivalent, with its 4f electrons held in the core, so their levels are left out of the gap.", "check_against_measurements": "This method missed its check: for six elements, differences between mean shifts were 0.32 V off, where 0.25 was allowed and predicting no change gives 0.44. That supports a large change's direction, and not its size. The other quantities are unchecked. Measured with Dy alone, in other stacks: about −0.25 V from a 1 nm cap, of which an unknown share reached the interface (Van Elshocht et al., Journal of Vacuum Science and Technology B 27, 209, 2009). Measured with Sc alone, in other stacks: −0.05 V for a whole film of its oxide, with fixed charge taken out (Adachi et al., ECS Transactions 11(4), 157, 2007).", "limits": "There is no silicon channel, gate metal or fixed charge, and the layer was put at the interface by hand. The potentials have no explicit long-range electrostatics. PET-MAD's energies favour large dipoles more than r²SCAN's do, so it probably exaggerates differences between layers. The slab's free faces can set its gap. The melt's height is fixed by an assumed volume for each oxide, which the added thickness mostly repeats.", "note": "This is one small glass. Its step scatters from glass to glass by 0.6 to 1.2 V, depending on the layer, so only the mean of many is a prediction. A state's shares are as our DFT code divides it among the atoms, and another division would give other shares.", "caution": "Some of these results are doubtful; see the notes after them.", "zero_of_the_shifts": "The blank only adds HfO₂ to HfO₂, which should shift nothing, yet its vacuum step lies 0.26 ± 0.05 V from that of the stack with no layer, for an unknown cause. So the zero of these shifts is unsure by about that much, and those from the blank were mostly more negative than the measured ones.", "threshold_shift_of_all_cells_V": {"mean": -0.432, "standard_error": 0.078, "cells": 127, "mean_from_the_stack_with_no_layer": -0.169}, "r2SCAN": {"vacuum_step_hafnia_less_silica_eV": -0.793, "slab_gap_eV": 4.426, "highest_filled_state_shares": {"Si": 0.0, "O": 0.95, "Hf": 0.05, "Dy": 0.0, "Sc": 0.0}, "lowest_empty_state_shares": {"Si": 0.0, "O": 0.39, "Hf": 0.59, "Dy": 0.0, "Sc": 0.02}, "threshold_shift_V": -0.834, "largest_force_left_eV_per_angstrom": 0.067, "dopants": {"Dy": {"effective_coordination_number": 5.48, "oxygen_bond_angstrom": 2.286, "share_of_its_oxygens_on_Si": 0.58, "share_of_its_oxygens_on_Hf": 0.58}, "Sc": {"effective_coordination_number": 4.52, "oxygen_bond_angstrom": 2.065, "share_of_its_oxygens_on_Si": 0.22, "share_of_its_oxygens_on_Hf": 0.78}}, "Si_O_Si_bridges": 40, "oxygens_on_one_Si": 16, "O_O_bonds": 0}, "structure_from_the_learned_potentials": {"cell_angstrom": [10.5, 10.5, 29.0], "elements": "Si Si O O Si O O Si O Si Si Si O O O O Si Si O O O O Si O O O O O Si O Si O O O O O Si O Si O Si O O O O O O O O O Si O Si Si Si Si O Si O O O O O Si Si O O O O O O Si O O O O O O Hf O O O O O Hf O O Hf O Hf O O Hf O O O Hf Hf O Hf Hf O O Hf O O O O Hf Hf O Hf Hf Hf O O O O Hf O O O O O O O Hf O Hf Hf O O Hf O O O O Hf Hf Hf O Hf O O O O Dy O Sc O O Sc Dy O O Dy O Dy O Dy O O Dy O", "tags": "10011110111001011101001010100101101010011100011111101000111000010011101011221221211222222111112112122221121222212121111222111111212221212121112211111111111111111111", "positions_angstrom": [[4.006, 2.607, 16.751], [10.06, 7.42, 6.242], [2.42, 7.739, 7.381], [3.193, 8.095, 9.746], [0.721, 3.586, 14.885], [0.654, 3.429, 9.437], [6.422, 5.656, 10.026], [6.4, 3.985, 6.789], [5.421, 9.54, 10.162], [2.096, 1.159, 12.123], [8.089, 2.174, 11.276], [7.18, 6.887, 5.936], [9.618, 8.591, 7.294], [3.658, 4.131, 16.386], [2.889, 2.609, 8.305], [0.858, 9.284, 9.826], [0.34, 3.23, 11.015], [7.677, 4.819, 9.486], [6.654, 5.325, 5.846], [1.553, 2.736, 11.968], [2.307, 5.9, 5.585], [6.117, 7.909, 5.206], [5.117, 5.343, 10.938], [0.992, 3.598, 6.779], [4.144, 4.471, 9.934], [8.722, 7.001, 5.377], [0.921, 6.72, 10.243], [6.251, 1.048, 8.353], [8.091, 9.01, 7.659], [4.047, 1.695, 15.426], [3.432, 8.661, 8.231], [2.217, 0.784, 10.536], [4.866, 9.013, 12.727], [0.709, 1.144, 8.226], [5.294, 4.508, 12.305], [4.889, 4.062, 7.358], [10.052, 6.122, 10.826], [2.571, 5.163, 8.06], [4.986, 8.916, 5.831], [1.976, 8.211, 12.155], [1.584, 0.109, 9.204], [9.721, 2.017, 11.143], [0.806, 8.001, 5.338], [0.138, 6.085, 7.003], [6.625, 2.439, 6.208], [3.549, 1.331, 12.844], [7.2, 0.945, 10.753], [9.542, 7.21, 11.974], [7.764, 3.555, 10.505], [8.961, 5.799, 9.664], [8.086, 7.729, 12.662], [2.778, 10.134, 8.224], [1.753, 8.091, 10.554], [1.266, 2.675, 8.114], [3.678, 4.028, 8.425], [6.469, 0.862, 6.728], [4.728, 6.902, 11.383], [5.485, 8.393, 11.37], [7.829, 2.259, 12.843], [7.447, 4.266, 7.988], [7.717, 10.283, 6.672], [4.834, 8.659, 7.437], [3.55, 8.438, 5.144], [6.616, 0.008, 9.589], [1.484, 5.181, 6.834], [7.299, 7.582, 7.422], [8.212, 9.799, 17.721], [7.836, 9.537, 9.142], [0.976, 0.281, 12.934], [5.354, 0.035, 5.803], [1.696, 7.083, 14.642], [2.321, 7.546, 5.766], [5.527, 2.431, 17.419], [7.9, 2.648, 18.181], [3.668, 4.367, 23.805], [6.113, 7.861, 23.853], [7.744, 0.996, 20.18], [6.433, 6.109, 22.04], [7.55, 0.862, 22.32], [4.722, 3.855, 19.505], [3.712, 6.106, 21.844], [0.065, 1.896, 18.724], [2.665, 7.735, 20.164], [8.966, 9.609, 21.844], [7.55, 4.36, 22.326], [8.92, 7.862, 23.801], [3.666, 0.862, 23.796], [2.301, 7.858, 22.322], [6.108, 0.857, 23.845], [2.362, 5.777, 16.068], [3.52, 9.292, 15.059], [0.536, 4.607, 16.136], [8.684, 9.718, 19.593], [3.261, 6.668, 17.827], [8.914, 0.864, 23.797], [5.715, 6.265, 19.37], [1.495, 8.032, 18.566], [10.214, 6.109, 23.43], [7.825, 0.931, 15.368], [2.301, 4.361, 22.327], [4.966, 9.607, 23.424], [6.432, 2.612, 22.038], [1.186, 9.61, 22.042], [6.256, 2.515, 19.462], [4.83, 1.196, 19.789], [6.112, 4.356, 23.856], [0.769, 6.715, 17.309], [8.96, 2.615, 21.844], [4.963, 6.108, 23.432], [2.298, 0.861, 22.325], [3.711, 2.617, 21.846], [7.664, 6.14, 19.469], [7.553, 7.859, 22.326], [3.119, 2.535, 19.766], [1.182, 6.109, 22.035], [2.875, 2.042, 17.785], [8.252, 4.337, 15.88], [7.844, 8.002, 20.205], [9.314, 3.107, 19.528], [8.918, 4.367, 23.802], [3.714, 9.607, 21.84], [1.181, 2.61, 22.035], [2.35, 0.752, 20.239], [6.087, 3.294, 14.73], [2.353, 4.391, 20.17], [0.06, 9.306, 19.045], [8.209, 9.239, 15.86], [10.311, 4.679, 11.54], [10.213, 9.609, 23.431], [3.874, 5.852, 19.663], [0.863, 7.857, 23.852], [0.857, 0.861, 23.854], [4.963, 2.61, 23.431], [10.196, 10.056, 15.506], [0.861, 4.357, 23.852], [7.449, 4.138, 20.238], [3.67, 7.86, 23.794], [4.42, 8.362, 16.696], [10.212, 2.61, 23.429], [9.416, 5.871, 16.747], [7.905, 6.77, 17.67], [7.22, 2.628, 16.233], [6.437, 9.608, 22.032], [8.96, 6.112, 21.844], [2.104, 4.251, 14.299], [6.116, 9.099, 15.707], [5.04, 0.07, 14.277], [7.085, 8.185, 11.482], [3.91, 9.883, 19.734], [9.282, 7.49, 15.523], [2.537, 9.424, 17.664], [3.436, 7.755, 13.73], [7.679, 4.383, 13.651], [8.553, 9.055, 13.52], [9.452, 4.944, 18.778], [1.002, 0.691, 17.199], [7.487, 6.479, 13.428], [4.047, 3.361, 13.793], [5.029, 8.989, 18.447], [9.688, 1.233, 13.961], [4.123, 6.73, 15.343], [9.911, 3.483, 13.933], [0.313, 8.546, 13.898], [0.818, 2.046, 15.43]]}, "structure_after_r2SCAN": {"cell_angstrom": [10.5, 10.5, 29.0], "elements": "Si Si O O Si O O Si O Si Si Si O O O O Si Si O O O O Si O O O O O Si O Si O O O O O Si O Si O Si O O O O O O O O O Si O Si Si Si Si O Si O O O O O Si Si O O O O O O Si O O O O O O Hf O O O O O Hf O O Hf O Hf O O Hf O O O Hf Hf O Hf Hf O O Hf O O O O Hf Hf O Hf Hf Hf O O O O Hf O O O O O O O Hf O Hf Hf O O Hf O O O O Hf Hf Hf O Hf O O O O Dy O Sc O O Sc Dy O O Dy O Dy O Dy O O Dy O", "tags": "10011110111001011101001010100101101010011100011111101000111000010011101011221221211222222111112112122221121222212121111222111111212221212121112211111111111111111111", "positions_angstrom": [[3.958, 2.716, 16.592], [10.06, 7.42, 6.242], [2.42, 7.739, 7.381], [3.178, 8.096, 9.735], [0.666, 3.723, 14.732], [0.63, 3.449, 9.405], [6.373, 5.71, 9.936], [6.4, 3.985, 6.789], [5.4, 9.558, 10.08], [2.087, 1.221, 12.068], [8.048, 2.223, 11.25], [7.18, 6.887, 5.936], [9.618, 8.591, 7.294], [3.602, 4.227, 16.178], [2.889, 2.609, 8.305], [0.831, 9.303, 9.789], [0.3, 3.283, 10.982], [7.649, 4.867, 9.466], [6.654, 5.325, 5.846], [1.524, 2.788, 11.913], [2.307, 5.9, 5.585], [6.117, 7.909, 5.206], [5.106, 5.388, 10.895], [0.992, 3.598, 6.779], [4.126, 4.476, 9.934], [8.722, 7.001, 5.377], [0.906, 6.74, 10.16], [6.251, 1.048, 8.353], [8.091, 9.01, 7.659], [3.975, 1.784, 15.285], [3.432, 8.661, 8.231], [2.217, 0.811, 10.497], [4.844, 9.103, 12.622], [0.709, 1.144, 8.226], [5.33, 4.57, 12.259], [4.889, 4.062, 7.358], [10.031, 6.179, 10.762], [2.571, 5.163, 8.06], [4.986, 8.916, 5.831], [1.928, 8.253, 12.094], [1.579, 0.116, 9.187], [9.68, 2.073, 11.114], [0.806, 8.001, 5.338], [0.138, 6.085, 7.003], [6.625, 2.439, 6.208], [3.553, 1.427, 12.736], [7.189, 0.975, 10.726], [9.526, 7.287, 11.876], [7.718, 3.631, 10.522], [8.923, 5.854, 9.616], [8.09, 7.815, 12.58], [2.778, 10.134, 8.224], [1.719, 8.108, 10.506], [1.266, 2.675, 8.114], [3.678, 4.028, 8.425], [6.469, 0.862, 6.728], [4.715, 6.942, 11.345], [5.47, 8.432, 11.305], [7.771, 2.294, 12.807], [7.447, 4.266, 7.988], [7.717, 10.283, 6.672], [4.834, 8.659, 7.437], [3.55, 8.438, 5.144], [6.625, 0.017, 9.576], [1.484, 5.181, 6.834], [7.299, 7.582, 7.422], [8.099, 9.888, 17.604], [7.853, 9.552, 9.137], [0.979, 0.35, 12.887], [5.354, 0.035, 5.803], [1.669, 7.221, 14.57], [2.321, 7.546, 5.766], [5.472, 2.554, 17.259], [7.838, 2.79, 18.025], [3.607, 4.531, 23.631], [6.052, 8.025, 23.679], [7.717, 1.173, 20.012], [6.372, 6.273, 21.866], [7.488, 1.025, 22.146], [4.646, 4.02, 19.301], [3.651, 6.27, 21.67], [0.011, 2.073, 18.568], [2.598, 7.908, 19.99], [8.905, 9.773, 21.67], [7.489, 4.524, 22.152], [8.859, 8.025, 23.627], [3.606, 1.026, 23.622], [2.24, 8.022, 22.148], [6.047, 1.021, 23.671], [2.296, 5.9, 15.944], [3.504, 9.403, 14.906], [0.474, 4.735, 15.99], [8.654, 9.889, 19.442], [3.214, 6.822, 17.665], [8.853, 1.027, 23.623], [5.631, 6.454, 19.244], [1.44, 8.195, 18.383], [10.153, 6.273, 23.256], [7.81, 1.029, 15.262], [2.24, 4.524, 22.153], [4.905, 9.771, 23.25], [6.37, 2.775, 21.864], [1.125, 9.774, 21.868], [6.18, 2.68, 19.29], [4.774, 1.352, 19.645], [6.051, 4.52, 23.682], [0.704, 6.813, 17.212], [8.899, 2.778, 21.67], [4.902, 6.272, 23.258], [2.237, 1.025, 22.151], [3.65, 2.781, 21.672], [7.584, 6.299, 19.292], [7.492, 8.023, 22.152], [3.054, 2.695, 19.601], [1.121, 6.272, 21.861], [2.83, 2.169, 17.631], [8.185, 4.45, 15.72], [7.831, 8.153, 20.021], [9.239, 3.245, 19.383], [8.857, 4.531, 23.628], [3.653, 9.771, 21.666], [1.12, 2.774, 21.861], [2.281, 0.911, 20.059], [6.008, 3.366, 14.622], [2.282, 4.55, 20.004], [0.019, 9.496, 18.829], [8.164, 9.36, 15.744], [10.286, 4.742, 11.475], [10.152, 9.772, 23.257], [3.8, 6.012, 19.505], [0.802, 8.021, 23.678], [0.796, 1.025, 23.68], [4.902, 2.774, 23.257], [10.165, 10.204, 15.428], [0.8, 4.521, 23.678], [7.365, 4.299, 20.064], [3.609, 8.024, 23.62], [4.389, 8.483, 16.542], [10.151, 2.774, 23.255], [9.347, 5.984, 16.604], [7.779, 6.859, 17.47], [7.184, 2.733, 16.096], [6.376, 9.772, 21.858], [8.899, 6.275, 21.67], [2.026, 4.415, 14.128], [6.085, 9.222, 15.555], [5.024, 0.194, 14.148], [7.068, 8.238, 11.403], [3.849, 10.045, 19.564], [9.289, 7.642, 15.423], [2.486, 9.567, 17.469], [3.418, 7.841, 13.611], [7.569, 4.463, 13.53], [8.552, 9.158, 13.406], [9.367, 5.092, 18.619], [0.963, 0.824, 17.066], [7.487, 6.581, 13.365], [3.968, 3.463, 13.703], [4.975, 9.163, 18.276], [9.668, 1.342, 13.872], [4.097, 6.827, 15.2], [9.849, 3.589, 13.797], [0.304, 8.697, 13.843], [0.792, 2.188, 15.285]]}, "notes_on_the_results": {"known_limit": "Where our DFT code holds a lanthanide's 4f shell in the core, it uses pslibrary's PAW files with an added f projector. That projector was set by agreement with VASP, so a repeat in VASP isn't wholly independent. "}, "run_times": ["melt and quench of 2 cells with the learned potential PET-MAD, 64 runs (164 atoms): 2,870 to 5,125 s each on 4 vCPUs (AMD EPYC).", "r²SCAN relaxation in our DFT code, 128 runs (164 atoms): 122 to 1,159 s each on 16 vCPUs (AMD EPYC, Intel Xeon).", "HSE06 single point in our DFT code, 4 runs (164 atoms): 461 to 818 s each on 16 vCPUs (AMD EPYC, Intel Xeon)."]}